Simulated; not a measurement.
{"material": "Pm-3n Nb₃Au(100) on Im-3m Li(100)", "family": "joints between two conductors", "design": {"substrate": "Li", "film": "Nb3Au", "fit": 1}, "method": "One abrupt interface between two stoichiometric slabs in vacuum, at 0 K, with the film strained to the substrate. Indices are on the axes of each space group's standard setting. Each crystal was relaxed beforehand in r²SCAN+rVV10 in VASP. The learned potential PET-MAD ranked its faces and endings, and with D3 chose the arrangement, and but for magnetic metals and some other magnets set the film's thinning and inner displacements and each slab's far face, which DFT holds as they are. r²SCAN+rVV10 in our DFT code (PAW, 480 eV, dipole correction) relaxed up to 6 Å on each side of the interface, and the same atoms of each slab alone, for up to three pairs of endings. The values are those of the pair with the highest work of separation less the cost of its two cuts, which is the potential's less what the bare slabs gain in DFT.", "check_against_measurements": {"summary": "The works were compared with published values for 30 pairs. The 6 pairs of solid elements, whose values rest on estimated surface energies, were 0.27 J/m² off (root mean square), but the 24 of a metal on a carbide, nitride or boride, mostly measured as liquid drops and then raised by 28% (the median by which the solid metals' calculated surface energies exceed their liquids' measured surface tensions), were 1.3 J/m² too high on average, and their differences hardly beat predicting none (1.15 against 1.26 J/m²). The work functions of 41 faces, nearly all of elements, were 0.31 eV off, and 0.11 eV too low on average. Works between other compounds, and the distance, are unchecked. About a fifth of the library was added after this comparison: most of its magnets, ordered alloys and semimetals, every crystal of over 24 atoms, and those with Pr, Nd or a noble gas.", "properties": {"work of separation": {"bar": "missed, with an error in a change of 1.18 J/m², against a bar of 0.45 and 1.44 for predicting no change", "least_change_taken_as_resolved": "1.45 J/m²"}, "contact potential": {"bar": "missed, with an error in a change of 0.41 eV, against a bar of 0.30 and 0.82 for predicting no change", "least_change_taken_as_resolved": "0.45 eV"}}}, "warnings": ["Nothing tests how far the two crystals would react in time, or whether this interface could be grown. Other faces, endings or oxygen contents can give very different values."], "caution": "Some of these results are doubtful; see the notes after them.", "substrate": {"formula": "Li", "space_group": "Im-3m", "lattice_lengths_A": [3.474, 3.474, 3.474], "face": "(100)", "cells_in_the_ending": 1, "outer_planes_before_relaxing": "Li, Li at 1.7 Å", "bare_work_function_eV": 3.06}, "film": {"formula": "Nb3Au", "space_group": "Pm-3n", "lattice_lengths_A": [5.203, 5.203, 5.203], "face": "(100)", "cells_in_the_ending": 1, "outer_planes_before_relaxing": "Nb₂Au, Nb at 1.3 Å, Nb₂Au at 2.6 Å", "on_the_relaxed_bare_face": "each element's outermost atom lies at a depth of 0.0 Å for Au and 0.1 Å for Nb", "note": "The lattice lengths are the unstrained crystal's, and the bare levels the strained film's.", "bare_work_function_eV": 4.54}, "fit": "4 cells of Nb₃Au(100) on 9 of Li(100), with [001] along [001], in 108.6 Å² and 143 atoms; the film is strained by +0.1% and +0.1% in the plane and +0.2% along its normal", "values": {"work_of_separation_J_per_m2": 2.18, "shortest_distance_across_A": 2.49, "contact_potential_eV": 1.48}, "standard_errors": {}, "definitions": {"work_of_separation_J_per_m2": "The energy to part the interface into two relaxed slabs, with the film still strained.", "shortest_distance_across_A": "The shortest distance between an atom of the substrate and one of the film.", "contact_potential_eV": "The film's work function less the substrate's, on the bare faces that join."}, "search": ["the learned potential PET-MAD, with D3's dispersion, relaxed 32 placings of 2 pairs of endings, and has a work of separation of 2.30 J/m² for this one", "Nb₃Au ends, before relaxing and in one cell of its face, in Nb₂Au, Nb at 1.3 Å, Nb₂Au at 2.6 Å"], "other_endings": ["in the same DFT with Nb₃Au ending in Nb, Nb₂Au at 1.3 Å, Nb at 2.6 Å, which ranks 0.29 J/m² behind: contact potential +0.82 eV and work of separation 1.91 J/m², with a bare work function of 3.88 eV for Nb₃Au and Au–Li nearest across (its joined cell's furthest atom, of Li, moved 1.94 Å; less sure, for a rearranged joined cell and a slab that may have changed form)"], "bonding": "shortest distance across 2.49 Å (Au–Li, the film's atom first); contacts within 1.17 times their covalent radii and 0.7 Å of both atoms' shortest: Au–Li 13.8 per nm² at 2.49–3.09 Å, Nb–Li 30.4 per nm² at 2.67–3.33 Å", "structure": {"cell_A": [[10.422, 0.0, 0.0], [0.0, 10.422, 0.0], [0.0, 0.0, 38.4]], "symbols": "Li Li Li Li Li Li Li Li Li Li Li Li Li Li Li Li Li Li Li Li Li Li Li Li Li Li Li Li Li Li Li Li Li Li Li Li Li Li Li Li Li Li Li Li Li Li Li Li Li Li Li Li Li Li Li Li Li Li Li Li Li Li Li Nb Nb Nb Au Nb Nb Nb Au Nb Nb Nb Au Nb Nb Nb Au Nb Nb Nb Au Nb Nb Nb Au Nb Nb Nb Au Nb Nb Nb Au Nb Nb Nb Au Nb Nb Nb Au Nb Nb Nb Au Nb Nb Nb Au Nb Nb Nb Au Nb Nb Nb Au Nb Nb Nb Au Nb Nb Nb Au Nb Nb Nb Au Nb Nb Nb Au Nb Nb Nb Au Nb Nb Nb Au", "substrate_atoms": 63, "positions_from_the_learned_potential_A": [[0.0, 0.01, 7.46], [1.74, 1.75, 9.31], [10.42, 0.0, 10.98], [1.74, 1.74, 12.67], [10.4, 10.36, 14.4], [2.37, 2.02, 16.52], [10.39, 0.53, 17.11], [0.0, 3.49, 7.46], [1.74, 5.22, 9.31], [10.42, 3.48, 10.98], [1.74, 5.21, 12.67], [10.41, 3.08, 14.42], [1.72, 5.12, 15.36], [10.41, 3.37, 17.21], [0.0, 6.96, 7.46], [1.74, 8.7, 9.31], [10.42, 6.95, 10.98], [1.74, 8.68, 12.67], [0.03, 7.17, 14.29], [1.54, 8.34, 16.61], [0.11, 6.04, 17.27], [3.48, 0.01, 7.46], [5.21, 1.75, 9.31], [3.47, 0.0, 10.98], [5.21, 1.74, 12.67], [3.4, 10.31, 14.63], [5.22, 1.07, 16.95], [2.81, 10.09, 18.06], [3.48, 3.49, 7.46], [5.21, 5.22, 9.31], [3.47, 3.48, 10.98], [5.21, 5.21, 12.67], [3.68, 3.43, 14.42], [5.16, 3.75, 16.98], [2.45, 4.41, 18.07], [3.48, 6.96, 7.46], [5.21, 8.7, 9.31], [3.47, 6.95, 10.98], [5.21, 8.68, 12.67], [3.63, 7.1, 14.46], [5.23, 8.77, 16.93], [3.69, 6.31, 17.19], [6.95, 0.01, 7.46], [8.69, 1.75, 9.31], [6.95, 0.0, 10.98], [8.68, 1.74, 12.67], [7.03, 10.33, 14.63], [8.02, 2.11, 16.55], [7.7, 10.11, 18.03], [6.95, 3.49, 7.46], [8.69, 5.22, 9.31], [6.95, 3.48, 10.98], [8.68, 5.21, 12.67], [6.78, 3.46, 14.41], [8.73, 5.19, 15.4], [8.03, 4.6, 18.09], [6.95, 6.96, 7.46], [8.69, 8.7, 9.31], [6.95, 6.95, 10.98], [8.68, 8.68, 12.67], [6.81, 7.1, 14.39], [8.73, 8.14, 16.59], [6.4, 6.19, 17.06], [7.88, 4.82, 30.94], [6.61, 2.22, 29.73], [9.15, 2.22, 29.72], [5.28, 4.82, 29.9], [7.88, 4.82, 28.52], [5.27, 3.53, 27.23], [5.27, 0.92, 27.24], [7.88, 2.22, 27.18], [7.88, 4.83, 25.91], [6.58, 2.22, 24.61], [9.18, 2.22, 24.61], [5.27, 4.83, 24.6], [7.87, 4.81, 23.27], [5.27, 3.52, 21.95], [5.27, 0.92, 22.01], [7.87, 2.21, 22.06], [7.83, 4.83, 20.67], [6.58, 2.26, 19.49], [9.16, 2.13, 19.56], [5.26, 4.9, 19.3], [2.67, 4.82, 30.94], [1.4, 2.22, 29.73], [3.94, 2.22, 29.72], [0.06, 4.82, 29.9], [2.67, 4.82, 28.52], [0.06, 3.53, 27.23], [0.06, 0.92, 27.24], [2.67, 2.22, 27.18], [2.67, 4.83, 25.91], [1.37, 2.22, 24.61], [3.97, 2.22, 24.61], [0.06, 4.83, 24.6], [2.67, 4.81, 23.27], [0.07, 3.5, 22.08], [0.06, 0.89, 21.97], [2.67, 2.21, 22.06], [2.71, 4.83, 20.65], [1.36, 2.11, 19.57], [3.95, 2.22, 19.51], [0.06, 4.72, 19.47], [7.88, 10.03, 30.94], [6.61, 7.43, 29.73], [9.15, 7.43, 29.72], [5.28, 10.03, 29.9], [7.88, 10.04, 28.52], [5.27, 8.74, 27.23], [5.27, 6.13, 27.24], [7.88, 7.43, 27.18], [7.88, 10.04, 25.91], [6.58, 7.43, 24.61], [9.18, 7.43, 24.61], [5.27, 10.04, 24.6], [7.88, 10.03, 23.27], [5.28, 8.75, 22.0], [5.28, 6.13, 22.02], [7.89, 7.42, 22.07], [7.88, 10.01, 20.65], [6.6, 7.47, 19.56], [9.17, 7.36, 19.53], [5.28, 10.08, 19.35], [2.67, 10.03, 30.94], [1.4, 7.43, 29.73], [3.94, 7.43, 29.72], [0.06, 10.03, 29.9], [2.67, 10.04, 28.52], [0.06, 8.74, 27.23], [0.06, 6.13, 27.24], [2.67, 7.43, 27.18], [2.67, 10.04, 25.91], [1.37, 7.43, 24.61], [3.97, 7.43, 24.61], [0.06, 10.04, 24.6], [2.67, 10.03, 23.27], [0.06, 8.71, 22.05], [0.06, 6.11, 21.99], [2.66, 7.41, 22.08], [2.65, 10.01, 20.67], [1.4, 7.35, 19.54], [3.98, 7.52, 19.6], [0.07, 9.89, 19.37]], "relaxed_positions_A": [[0.0, 0.01, 7.46], [1.74, 1.75, 9.31], [10.42, 0.0, 10.98], [1.74, 1.74, 12.67], [10.4, 10.38, 14.4], [2.38, 2.01, 16.51], [10.38, 0.52, 17.16], [0.0, 3.49, 7.46], [1.74, 5.22, 9.31], [10.42, 3.48, 10.98], [1.74, 5.21, 12.67], [10.4, 3.09, 14.42], [1.7, 5.11, 15.38], [10.43, 3.37, 17.23], [0.0, 6.96, 7.46], [1.74, 8.7, 9.31], [10.42, 6.95, 10.98], [1.74, 8.68, 12.67], [0.02, 7.15, 14.3], [1.45, 8.36, 16.63], [0.1, 6.03, 17.32], [3.48, 0.01, 7.46], [5.21, 1.75, 9.31], [3.47, 0.0, 10.98], [5.21, 1.74, 12.67], [3.43, 10.32, 14.6], [5.24, 1.04, 17.0], [2.82, 10.07, 18.08], [3.48, 3.49, 7.46], [5.21, 5.22, 9.31], [3.47, 3.48, 10.98], [5.21, 5.21, 12.67], [3.69, 3.44, 14.4], [5.13, 3.73, 17.03], [2.46, 4.39, 18.1], [3.48, 6.96, 7.46], [5.21, 8.7, 9.31], [3.47, 6.95, 10.98], [5.21, 8.68, 12.67], [3.63, 7.1, 14.48], [5.26, 8.75, 17.01], [3.63, 6.36, 17.23], [6.95, 0.01, 7.46], [8.69, 1.75, 9.31], [6.95, 0.0, 10.98], [8.68, 1.74, 12.67], [7.02, 10.35, 14.6], [8.01, 2.15, 16.54], [7.72, 10.14, 18.07], [6.95, 3.49, 7.46], [8.69, 5.22, 9.31], [6.95, 3.48, 10.98], [8.68, 5.21, 12.67], [6.75, 3.48, 14.4], [8.73, 5.19, 15.42], [8.05, 4.63, 18.12], [6.95, 6.96, 7.46], [8.69, 8.7, 9.31], [6.95, 6.95, 10.98], [8.68, 8.68, 12.67], [6.81, 7.11, 14.39], [8.7, 8.15, 16.58], [6.33, 6.15, 17.01], [7.88, 4.82, 31.0], [6.61, 2.21, 29.78], [9.15, 2.22, 29.78], [5.27, 4.82, 29.96], [7.88, 4.82, 28.58], [5.27, 3.52, 27.29], [5.27, 0.92, 27.29], [7.88, 2.22, 27.23], [7.88, 4.82, 25.96], [6.58, 2.22, 24.66], [9.18, 2.22, 24.66], [5.27, 4.82, 24.66], [7.88, 4.82, 23.38], [5.27, 3.52, 21.99], [5.27, 0.94, 22.07], [7.86, 2.22, 22.12], [7.83, 4.84, 20.76], [6.58, 2.31, 19.55], [9.16, 2.1, 19.62], [5.25, 4.93, 19.31], [2.66, 4.82, 31.0], [1.4, 2.21, 29.78], [3.94, 2.22, 29.78], [0.06, 4.82, 29.96], [2.67, 4.82, 28.58], [0.06, 3.52, 27.29], [0.06, 0.92, 27.29], [2.67, 2.22, 27.23], [2.67, 4.82, 25.96], [1.37, 2.22, 24.66], [3.97, 2.22, 24.66], [0.06, 4.82, 24.66], [2.67, 4.81, 23.37], [0.06, 3.48, 22.13], [0.06, 0.9, 22.01], [2.67, 2.23, 22.12], [2.73, 4.85, 20.74], [1.35, 2.08, 19.63], [3.97, 2.22, 19.58], [0.06, 4.69, 19.51], [7.88, 10.03, 31.0], [6.61, 7.43, 29.78], [9.15, 7.43, 29.78], [5.27, 10.03, 29.96], [7.88, 10.03, 28.58], [5.27, 8.73, 27.29], [5.27, 6.13, 27.29], [7.88, 7.43, 27.23], [7.88, 10.04, 25.96], [6.58, 7.43, 24.66], [9.18, 7.43, 24.66], [5.27, 10.04, 24.66], [7.88, 10.04, 23.38], [5.28, 8.73, 22.06], [5.29, 6.14, 22.06], [7.9, 7.43, 22.12], [7.89, 10.02, 20.75], [6.62, 7.45, 19.6], [9.17, 7.37, 19.57], [5.31, 10.11, 19.39], [2.66, 10.03, 31.0], [1.4, 7.43, 29.78], [3.94, 7.43, 29.78], [0.06, 10.03, 29.96], [2.67, 10.03, 28.58], [0.06, 8.73, 27.29], [0.06, 6.13, 27.29], [2.67, 7.43, 27.23], [2.67, 10.04, 25.96], [1.37, 7.43, 24.66], [3.97, 7.43, 24.66], [0.06, 10.04, 24.66], [2.67, 10.04, 23.38], [0.08, 8.68, 22.07], [0.06, 6.11, 22.06], [2.66, 7.41, 22.15], [2.67, 10.02, 20.76], [1.38, 7.35, 19.61], [4.01, 7.56, 19.68], [0.08, 9.87, 19.4]], "largest_force_eV_per_A": 0.078}, "notes_on_the_results": {"warnings": ["The joined cell has rearranged, moving an atom of Li in Li by 1.7 Å, and another search could end elsewhere."]}, "run_times": ["structure search with the learned potential PET-MAD and D3 (143 atoms): 271 s on 16 vCPUs (AMD EPYC).", "r²SCAN+rVV10 relaxation of a slab in our DFT code, 4 runs (80 to 143 atoms): 103 to 539 s each on 16 vCPUs (Intel Xeon).", "r²SCAN+rVV10 single point of a slab in our DFT code, 4 runs (80 to 143 atoms): 142 to 442 s each on 16 vCPUs (Intel Xeon).", "r²SCAN+rVV10 relaxation of a slab in our DFT code (63 atoms): 98 s on 16 vCPUs (Intel Xeon).", "r²SCAN+rVV10 single point of a slab in our DFT code (63 atoms): 54 s on 16 vCPUs (AMD EPYC)."]}